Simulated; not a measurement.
{"formula": "YHfAg4", "space_group": "P4/mmm", "property": "magnetic moments under pressure", "method": {"name": "r²SCAN, from cells of slightly less and more volume with the shape and atoms relaxed, at 0 K", "program": "dft", "known_error": "In our tests of r²SCAN on three strongly magnetic metals, the net moment's fall with pressure was within 12% of the measured one in two of them, but three times too small in YFe₂, and in 29 crystals whose d ln m/d ln V was 1 or more, another meta-GGA found no magnetic order in half, and typically differed by a factor of two in the rest."}, "notes": ["The values leave out spin–orbit coupling."], "caution": "The crystal's structure or ground state is in some doubt; see the notes after the results.", "structure": {"cell": {"a": 3.598, "c": 9.138}, "sites": [["Y", "1a", 0, 0, 0], ["Hf", "1d", 0.5, 0.5, 0.5], ["Ag", "2g", 0, 0, 0.3382], ["Ag", "2h", 0.5, 0.5, 0.1827]], "relaxed_in": "r²SCAN", "starting_structure": "a calculated one from the Open Quantum Materials Database"}, "values": {"log_moment_slope_with_log_volume": 0.56, "hydrostatic_bulk_modulus_GPa": 103}, "ground_state": {"method": "r²SCAN", "program": "dft", "energy_above_hull_meV_per_atom": 66, "magnetic_order": "antiferromagnetic", "kind_of_order_is_decided_in_this_method": false}, "notes_on_the_results": {"notes": ["With 2% less and more volume (steps of 0.02 in ln V), and the shape and atoms relaxed, in the same magnetic order, the pressure changes by +2.17 and −1.97 GPa, which is a bulk modulus of 103 GPa. Each 1% of volume changes a by 0.34% and c by 0.31%.", "The integral of the spin density's size, which is 0.07 μB per atom, changes by −1.07% when squeezed and by +1.18% when stretched, so d ln m/d ln V is 0.56.", "The remaining notes are on the crystal's structure and ground state.", "The magnetic order is undecided, since the lowest states are too close to rank with confidence. DFT often gives a metal weak moments that the real one lacks, so this one's may not be real."]}, "run_times": {"this_property": ["r²SCAN relaxation in a fixed cell, 5 runs (12 atoms, 392 k-points, spin-polarised): from 27 s to 1.9 min (both of those: 3 steps) on 16 vCPUs, summing to 5.8 min."]}}